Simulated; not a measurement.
{"formula": "TaNb4Sb4", "space_group": "I4/m", "property": "relaxed structure and formation energy", "method": {"name": "r²SCAN", "program": "dft", "known_error": "On compounds other than oxides and halides in our tests, it missed measured formation enthalpies by 0.06 eV per atom and volumes by 1.6% on average. Its competing phases and elements may have used one too. Put on one zero, their energies agreed within 0.13 meV per atom in nine of ten, but about one magnetic run in fifty ended in another state."}, "notes": ["A learned potential took the relaxation's first steps, and DFT finished it. No distortion of lower symmetry was looked for, except any that an order of spins or orbitals brings, so the crystal may be unstable against one.", "The values with spin–orbit coupling rest on a further run, with no atom moved. All the others leave it out.", "The hull is built from a list of measured and predicted phases of these elements, in the same method. Most of those were relaxed by a learned potential and then loosely by DFT, which in a few left the potential's cell as it was.", "In our tests the cohesive energies of 22 transition metals missed by 0.4 eV per atom on average, and a compound carries its elements' errors in proportion.", "The states at the Fermi level are averaged over about 0.1 eV.", "The formation energy is relative to bcc Ta, bcc Nb and rhombohedral Sb.", "Our list of phases has no other structure of this formula, so none was compared."], "structure": {"cell": {"a": 10.377, "c": 3.571}, "sites": [["Ta", "2a", 0, 0, 0], ["Nb", "8h", 0.3113, 0.3727, 0], ["Sb", "8h", 0.0538, 0.2917, 0]], "relaxed_in": "r²SCAN", "before_relaxation": {"source": "a calculated one, made by putting other elements into a structure from the Materials Project or the Crystallography Open Database and relaxing it with the learned potential PET-OMat", "space_group": "I4/m", "cell": {"a": 10.414, "c": 3.582}, "sites": [["Ta", "2a", 0, 0, 0], ["Nb", "8h", 0.3127, 0.374, 0], ["Sb", "8h", 0.0538, 0.2943, 0]]}}, "values": {"formation_energy_eV_per_atom": -0.355, "energy_above_hull_meV_per_atom": 0, "cohesive_energy_eV_per_atom": 5.23, "band_gap_eV": 0.0, "states_at_fermi_level_per_eV_per_atom": 0.43, "unenhanced_sommerfeld_coefficient_mJ_per_K2_per_mol_of_atoms": 1.02, "density_g_per_cm3": 8.98, "volume_Å3_per_atom": 21.37, "magnetic_order": "none", "formation_energy_with_spin_orbit_eV_per_atom": -0.355, "band_gap_with_spin_orbit_eV": 0.0, "states_at_fermi_level_with_spin_orbit_per_eV_per_atom": 0.42, "dimensions_of_bonding": 3, "is_polar": false, "nearest_neighbours_Å": {"Nb–Sb": 2.8, "Ta–Nb": 2.96}, "neighbours": {"Ta": "8 Nb at 2.96 Å, 4 Sb at 3.08 Å and 2 Ta at 3.57 Å", "Nb": "5 Sb (3 at 2.80 and 2 at 2.84 Å), 2 Ta at 2.96 Å and 6 Nb (2 at 3.34, 2 at 3.36 and 2 at 3.57 Å)", "Sb": "5 Nb (3 at 2.80 and 2 at 2.84 Å) and 1 Ta at 3.08 Å"}, "shortest_distances_of_other_pairs_Å": {"Sb–Sb": 3.57}, "lowest_mixture_of_other_formulas": [{"formula": "Nb5Sb4", "space_group": "I4/m", "share_of_atoms": 0.8, "formation_energy_eV_per_atom": -0.367, "structure_is_from": "the Materials Project"}, {"formula": "Ta5Sb4", "space_group": "I4/m", "share_of_atoms": 0.2, "formation_energy_eV_per_atom": -0.208, "structure_is_from": "the Materials Project"}], "energy_above_that_mixture_meV_per_atom": -19}, "notes_on_the_results": {"notes": ["No lower state came from starting with parallel spins."]}, "run_times": {"relaxation_and_ground_state": ["The learned potential PET-MAD, first guess at the structure, which DFT may not use (9 atoms): 10 s on 4 vCPUs (Intel Xeon).", "r²SCAN single point, 4 runs (9 atoms): from 8 s (160 k-points, light settings) to 18 s (160 k-points, spin-polarised, light settings) on 4 vCPUs (AMD EPYC), summing to 56 s.", "r²SCAN single point (9 atoms, 648 k-points): 8 s on 16 vCPUs (AMD EPYC).", "r²SCAN relaxation (9 atoms, 192 k-points, 5 steps): 9 s on 16 vCPUs (AMD EPYC).", "r²SCAN single point with band energies (9 atoms, 324 k-points, bands at 195 k-points): 15 s on 16 vCPUs (AMD EPYC).", "r²SCAN single point with density of states (9 atoms, 135 k-points, 1,080-point k-mesh for the density of states): 10 s on 16 vCPUs (AMD EPYC).", "r²SCAN+SOC single point with density of states (9 atoms, 135 k-points, 1,080-point k-mesh for the density of states): 23 s on 16 vCPUs (AMD EPYC).", "Together these used 22 vCPU-minutes."]}}